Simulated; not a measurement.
{"formula": "Ba5Ag2", "space_group": "C2/c", "property": "surface energy and work function", "of": {"face": "(1 0 0)", "termination": "half a plane of Ba, with Ba at 1.85 Å and Ag at 2.15 Å beneath it as cut"}, "method": {"name": "r²SCAN on a slab", "program": "dft", "known_error": "In our r²SCAN tests on four faces of Fe and Ni, work functions were 0.25 to 1.0 eV too low, and Fe's mean surface energy matched measurement; other magnets' are untested."}, "notes": ["The slab was started in the crystal's magnetic order, and no other was tried at the face.", "The surface stress is rough: in our test on one face of a metal, it went from 0.8 to 1.9 N/m with the mesh and the thickness.", "The cut leaves half of one plane on each side, and a face that ends in a whole plane can have very different values.", "The cut breaks 11.7 Ba–Ag (3.51 to 4.34 Å) and 11.7 Ba–Ba (4.23 to 4.44 Å) bonds per nm², for the two new faces together.", "The slab is bare and stoichiometric. A learned potential (PET-OMat) chose its cut and starting positions, from which r²SCAN relaxed it. A reconstruction may have been missed, and no other thickness was tried.", "The remaining notes are on the crystal's structure and ground state.", "r²SCAN can give a metal moments that are too large, or that the real one lacks, and can choose the wrong order."], "caution": "Some of these results are doubtful; see the notes after them.", "values": {"surface_energy_J_per_m2": 0.4, "work_function_eV": 2.4, "tensile_surface_stress_averaged_over_directions_N_per_m": 0.1, "outer_atoms_move_out_from_slab_middle_A": {"Ba": -0.19}}, "structure": {"cell": {"a": 19.852, "b": 7.871, "c": 8.698, "beta": 97.5}, "sites": [["Ba", "4e", 0, 0.0736, 0.25], ["Ba", "8f", 0.0942, 0.3999, 0.9214], ["Ba", "8f", 0.2151, 0.075, 0.3171], ["Ag", "8f", 0.1094, 0.1981, 0.5802]], "relaxed_in": "r²SCAN", "starting_structure": "a calculated one from the Alexandria database", "slab": {"atoms": 56, "thickness_A": 19.7, "surface_cell": {"a": 8.7, "b": 15.74, "gamma": 90.0}}}, "ground_state": {"method": "r²SCAN", "program": "dft", "energy_above_hull_meV_per_atom": 4, "magnetic_order": "ferromagnetic", "kind_of_order_is_decided_in_this_method": false}, "notes_on_the_results": {"notes": ["The atoms of so soft a crystal can stay where the learned potential left them, with forces under the limit, so the outer atoms' moves are unsure.", "Another cut of this face gives 0.36 J/m².", "The remaining notes are on the crystal's structure and ground state.", "The magnetic order is undecided, since the lowest states are too close to rank with confidence."]}, "run_times": {"this_property": ["The learned potential PET-OMat, first guess at the structure, which DFT may not use (14 atoms): 6 s on 4 vCPUs (Intel Xeon).", "The learned potential PET-OMat, screening and relaxations of candidate slabs, 3 runs (at most 96 atoms): from 35 s (1 face) to 3.5 min (14 faces) on 16 vCPUs, summing to 5.0 min.", "r²SCAN relaxation in a fixed cell, 5 runs (spin-polarised, cell with vacuum): from 5.0 min (28 atoms, 25 k-points, 5 steps) to 23 min (56 atoms, 15 k-points, 6 steps) on 16 vCPUs, summing to 60 min.", "r²SCAN single point, 9 runs (spin-polarised): from 1.8 min (14 atoms, 7×7×7 k-mesh) to 18 min (28 atoms, 42 k-points, cell with vacuum) on 16 vCPUs, summing to 56 min.", "Together these used 32 vCPU-hours.", "These runs were for 5 cuts of its faces together."]}}